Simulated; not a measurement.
{"formula": "FeB4", "space_group": "Immm", "property": "relaxed structure and formation energy", "method": {"name": "r²SCAN", "program": "dft", "known_error": "On alloys and other crystals with few anions or none in our tests, it missed measured formation enthalpies by 0.05 eV per atom and volumes by 1.5% on average. Its competing phases and elements may have used one too. Put on one zero, their energies agreed within 0.13 meV per atom in nine of ten, but about one magnetic run in fifty ended in another state."}, "notes": ["A learned potential took the relaxation's first steps, and DFT finished it. No distortion of lower symmetry was looked for, except any that an order of spins or orbitals brings, so the crystal may be unstable against one.", "The hull is built from a list of measured and predicted phases of these elements, in the same method. Most of those were relaxed by a learned potential and then loosely by DFT, which in a few left the potential's cell as it was.", "In our tests the cohesive energies of 22 transition metals missed by 0.4 eV per atom on average, and a compound carries its elements' errors in proportion.", "The states at the Fermi level are averaged over about 0.1 eV.", "The formation energy is relative to ferromagnetic bcc Fe and α-rhombohedral B.", "r²SCAN puts the magnetic metals Cr, Fe and Co too low in energy beside many of their compounds, so one that has been made can seem unstable, most of all where that element is among its competing phases. In our tests, the formation energies of CoSb, Co₂P, Zr₂Co, HfCo₂, FeGe, FeSi and Cr₃Si lay about 0.1 to 0.2 eV per atom above measured ones, but those of Pt's alloys with Cr or Fe (CrPt₃, FePt, FePt₃ and Fe₃Pt) lay about as far below."], "values": {"formation_energy_eV_per_atom": -0.066, "energy_above_hull_meV_per_atom": 40, "cohesive_energy_eV_per_atom": 5.95, "band_gap_eV": 0.0, "states_at_fermi_level_per_eV_per_atom": 0.15, "unenhanced_sommerfeld_coefficient_mJ_per_K2_per_mol_of_atoms": 0.36, "density_g_per_cm3": 4.56, "volume_Å3_per_atom": 7.21, "magnetic_order": "none", "dimensions_of_bonding": 3, "is_polar": false, "nearest_neighbours_Å": {"B–B": 1.68, "Fe–B": 2.03}, "neighbours": {"Fe": "12 B (4 at 2.03 and 8 at 2.17 Å)", "B": "4 B (1 at 1.68, 2 at 1.83 and 1 at 1.91 Å) and 3 Fe (1 at 2.03 and 2 at 2.17 Å)"}, "shortest_distances_of_other_pairs_Å": {"Fe–Fe": 3.04}, "lowest_mixture_of_other_formulas": [{"formula": "B", "share_of_atoms": 0.6}, {"formula": "FeB", "space_group": "Cmcm", "share_of_atoms": 0.4, "formation_energy_eV_per_atom": -0.265, "structure_is_from": "the Materials Project"}], "energy_above_that_mixture_meV_per_atom": 40}, "measured": ["Measured on FeB4 (Pnnm): Sommerfeld coefficient 2.04 mJ/(K² mol of atoms) (from the specific heat).", "Measured on FeB4 (phase not stated): band gap 0 eV (a metal, no gap).", "Measured on FeB4 (Pnnm): band gap 0 eV (a metal, no gap).", "Measured on FeB4 (Pnnm): volume 7.28 Å³/atom (diffraction)."], "structure": {"cell": {"a": 3.038, "b": 4.515, "c": 5.257}, "sites": [["Fe", "2a", 0, 0, 0], ["B", "8l", 0, 0.2115, 0.3406]], "relaxed_in": "r²SCAN", "before_relaxation": {"source": "a calculated one from the Alexandria database", "space_group": "Immm", "cell": {"a": 3.049, "b": 4.517, "c": 5.287}, "sites": [["Fe", "2a", 0, 0, 0], ["B", "8l", 0, 0.2119, 0.3408]]}}, "notes_on_the_results": {"notes": ["Another structure of this formula, a measured one (COD 1512396) in space group Pnnm, lies 26 meV per atom below the crystal. That structure has a formation energy of −0.092 eV per atom and 7.1 Å³ per atom, and is listed with 10 atoms in its primitive cell. On its own mesh of k-points, that structure's gap is zero in r²SCAN.", "The relaxed crystal is itself among the listed phases, one built by analogy with a form of MnB₄.", "No lower state came from starting with parallel or opposed spins.", "Its electrons could fill whole bands, but these overlap the next by at least 1.60 eV."]}, "run_times": {"relaxation_and_ground_state": ["The learned potential PET-OMat, first guess at the structure, which DFT may not use (5 atoms): 9 s on 4 vCPUs (AMD EPYC).", "r²SCAN single point, 13 runs: from 6 s (5 atoms, 1,440 k-points, light settings) to 16 s (10 atoms, 504 k-points, spin-polarised, light settings) on 4 vCPUs (AMD EPYC), summing to 1.9 min.", "r²SCAN single point, 7 runs (spin-polarised, light settings): from 6 s (10 atoms, 648 k-points) to 13 s (20 atoms, 384 k-points) on 16 vCPUs (AMD EPYC), summing to 62 s.", "r²SCAN relaxation (5 atoms, 1,008 k-points, 7 steps): 12 s on 4 vCPUs (AMD EPYC).", "r²SCAN single point with band energies (5 atoms, 1,215 k-points, bands at 860 k-points): 14 s on 4 vCPUs (AMD EPYC).", "Together these used 27 vCPU-minutes."]}}